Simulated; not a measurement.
{"formula": "Cu2HgSnS4", "space_group": "I-42m", "property": "vacancy", "of": {"defect": "S vacancy", "charge": 0}, "method": {"name": "r²SCAN supercell, relaxed in a fixed cell", "program": "dft", "known_error": "In 25 pure metals the vacancy's energy was 0.3 eV from the measured one on average and up to 1.1 eV off; no alloy or metallic compound was checked, and of magnetic compounds only two oxides, whose O vacancies were 0.3 and 0.9 eV too high."}, "notes": ["It is in a supercell of 48 atoms that repeats every 10.4 Å.", "In the compound the chemical potential of S is at most its element's, and wherever it is lower, the vacancy costs less by as much.", "The values leave out spin–orbit coupling.", "The remaining notes are on the crystal's structure and ground state.", "r²SCAN puts Cu's and Ag's filled d levels too high, so such a compound's gap is typically 0.6 to 1.1 eV too narrow, and can close."], "structure": {"cell": {"a": 5.587, "c": 10.934}, "sites": [["Cu", "4d", 0, 0.5, 0.25], ["Hg", "2a", 0, 0, 0], ["Sn", "2b", 0, 0, 0.5], ["S", "8i", 0.2399, 0.2399, 0.3588]], "relaxed_in": "r²SCAN", "starting_structure": "a calculated one from the Materials Project"}, "values": {"formation_energy_with_its_atom_put_in_its_element_eV": 1.38, "the_same_with_no_atom_moved_eV": 2.69, "element_as": "orthorhombic S₈ (space group Fddd)", "change_of_net_moment_muB": 0.0}, "ground_state": {"method": "r²SCAN", "program": "dft", "energy_above_hull_meV_per_atom": 6, "magnetic_order": "none"}, "notes_on_the_results": {"notes": ["Relaxing moves the nearest atoms: 2 Cu by 0.60 Å outwards on average; 1 Sn by 0.31 Å inwards; 1 Hg by 0.76 Å inwards. The distances that shorten by 0.4 Å or more, to under 3.6 Å, are 1 Hg–Sn from 3.95 to 2.87 Å, 1 Cu–Sn from 3.91 to 3.47 Å, 1 Cu–Hg from 3.91 to 3.43 Å and 2 Cu–Cu from 3.95 to 3.50 Å.", "A learned potential (PET-OMat) gave DFT its first guess, and found no other low minimum by pushing the atoms around this vacancy. From the undistorted crystal, DFT reached the same energy."]}, "run_times": {"this_property": ["The learned potential PET-OMat, relaxations of a supercell with a vacancy (47 atoms, 1 defect position): 33 s on 16 vCPUs (AMD EPYC).", "r²SCAN relaxation in a fixed cell, 3 runs (3×3×3 k-mesh): from 85 s (47 atoms, 5 steps) to 2.0 min (47 atoms, 8 steps) on 16 vCPUs (AMD EPYC), summing to 4.8 min.", "r²SCAN single point, 7 runs: from 28 s (8 atoms, 1,050 k-points) to 3.9 min (47 atoms, 175 k-points) on 16 vCPUs (AMD EPYC), summing to 12 min.", "r²SCAN single point (8 atoms, 162 k-points): 21 s on 4 vCPUs (AMD EPYC).", "Together these used 4.7 vCPU-hours.", "Its runs, timed or not, include those on the perfect crystal, but not any shared ones behind its element's energy."]}}